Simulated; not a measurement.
{"material": "Ce(111) on TaB(111) (CrB structure)", "family": "metal films on borides", "design": {"metal": "Ce(111)", "substrate": "TaB(111)"}, "method": "The DFT code. r²SCAN+rVV10 with PAW at 450 eV, with spin where the film is Fe, Co, Ni or Cr. A film of four planes (six for Ga, Sb and Bi) is strained to share a cell with the ceramic's slab, usually of up to 140 atoms. PET-MAD picks the best of 16 placings, and DFT relaxes the ceramic's upper half and the film's two nearest planes, with the rest of the film rigid. Each material's crystal and surface energy were calculated once beforehand, and aren't among a design's timed runs.", "check_against_measurements": {"summary": "The work of adhesion was compared with published wetting, mostly read at second hand (Samsonov 1973, Passerone 2006 and 2007, and others). Nearly all is of liquid drops, whose works were divided by 0.78, the median ratio of the liquids' measured tensions to the calculated surface energies. On 18 pairs, changes were 1.21 J/m² off, against 1.36 for predicting none. All 18 were calculated to wet fully, though 13 were measured at over 90°, perhaps on oxidised faces. Each value is then twice the metal's surface energy, whatever the substrate. With one disputed pair, Cu on TiB₂, the method is no better than predicting no change. The height is unchecked. Those pairs are all on TiB₂, ZrB₂ and HfB₂, so the other borides are unchecked, as are films of Sb, Bi and compounds.", "properties": {"work of adhesion": {"bar": "missed, with an error in a change of 1.21 J/m² where at most 0.45 was allowed, and 55% of signs right where 80% were needed", "least_change_taken_as_resolved": "1.3 J/m²"}}}, "no_result": "A structure did not settle.", "run_times": ["search of a film's placings with PET-MAD (124 atoms): 84 s on 16 vCPUs (AMD EPYC).", "r²SCAN+rVV10 relaxation of a slab, 12 runs (44 to 124 atoms): 4,854 to 6,979 s each on 16 vCPUs (AMD EPYC, Intel Xeon).", "r²SCAN+rVV10 relaxation of a slab (80 atoms): 126 s on 16 vCPUs (Intel Xeon)."]}